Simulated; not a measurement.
{"formula": "K2Cr2O7", "space_group": "C2/c", "property": "spin–orbit splittings at the band edges", "method": {"name": "r²SCAN with spin–orbit coupling", "program": "dft", "known_error": "In our tests on 11 semiconductors with no atom heavier than tellurium, r²SCAN's split-off energies were typically 5% under the measured ones (in Carrier and Wei, arXiv:cond-mat/0403409), while its gaps are usually too narrow, and its spin splittings have had only one test against measurement (Sakano et al., arXiv:1205.3005)."}, "notes": ["The bands, and so the gap, were made self-consistent with spin–orbit coupling, with no atom moved.", "The crystal has an inversion, which with time reversal keeps every level twofold, so no band's spins are split.", "Coordinates of k are in the reciprocal axes of the conventional cell.", "The remaining notes are on the crystal's structure and ground state.", "In a chromate or an alkali metal's vanadate, the gap in r²SCAN can be too wide, as four were by 15 to 23% in our tests."], "values": {"r²SCAN_gap_without_the_coupling_eV": 3.03, "r²SCAN_gap_with_the_coupling_eV": 3.03, "valence_top_at": "zone-boundary point k = (0.5, 0.5, 0)", "conduction_bottom_at": "near k = (0.04, 0.54, 0)", "valence_spin_splitting_meV": 0, "valence_spin_splitting_coefficient_α_eV_Å": 0, "conduction_spin_splitting_meV": 0, "conduction_spin_splitting_coefficient_α_eV_Å": 0}, "structure": {"cell": {"a": 12.976, "b": 7.369, "c": 7.426, "beta": 91.89}, "sites": [["K", "8f", 0.146, 0.1447, 0.3624], ["Cr", "8f", 0.1033, 0.3264, 0.8684], ["O", "4e", 0, 0.5664, 0.25], ["O", "8f", 0.059, 0.1952, 0.022], ["O", "8f", 0.165, 0.2034, 0.7285], ["O", "8f", 0.1774, 0.5203, 0.4541]], "relaxed_in": "r²SCAN", "starting_structure": "a measured one from the Crystallography Open Database"}, "ground_state": {"method": "r²SCAN", "program": "dft", "energy_above_hull_meV_per_atom": 0, "magnetic_order": "none"}, "notes_on_the_results": {"notes": ["Without the coupling, neither edge is a threefold level that lies clear of the other bands, so no split-off energy is given."]}, "run_times": {"this_property": ["r²SCAN+SOC single point with band energies (22 atoms, 3×3×3 k-mesh, with a search for the band edges over many further k-points): 12 s on 16 vCPUs (AMD EPYC)."]}}